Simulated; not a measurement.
{"formula": "Hg3TeSe2", "space_group": "Cc", "property": "Seebeck coefficient against doping and temperature", "of": {"carriers": "holes"}, "method": {"name": "Boltzmann equation at a constant relaxation time, on HSE06's bands with spin–orbit coupling, as our own script fitted them to its levels and r²SCAN's", "program": "The DFT code and BoltzTraP2 26.3.1", "known_error": "In our tests on five undoped semimetals at 300 K, it had the wrong sign in two, and missed the measured coefficients by 8 to 79 μV/K, while it gave another, Fe₂VAl, a false gap of about 1 eV. In later tests with the DFT code on ScAs and WSi₂, whose bands overlap by over 1 eV, it had the right signs, and missed their small coefficients by up to 7 μV/K. In our tests on 16 doped crystals with gaps under 1 eV in r²SCAN, it missed 66 measured coefficients by 20 μV/K in the median, and nine in ten by under 70."}, "notes": ["BoltzTraP2 interpolated the bands from 350 k-points that symmetry leaves distinct, and misses further points near the edges by about 1 meV.", "The undoped values hang on the gap, and the coefficient above all on the assumption that electrons and holes have the same relaxation time.", "Each mass is that of one parabolic band with as many holes and the same conductivity or Seebeck coefficient. Those are of the holes alone, and count the undoped crystal's own among them.", "The values without an axis are for grains of all orientations side by side. In so low a symmetry the axes are the conductivity's principal ones, which are found anew at each doping and temperature.", "While one sign of carrier conducts, the coefficient depends on how the relaxation time changes with energy, and not on its length. The second set of values has scattering in proportion to the density of states, which in doped crystals missed measurements by more, nearly always falling short, and sometimes had the wrong sign.", "The highest power factor is sought among the dopings of 10¹⁷ to 10²¹ per cm³ that give the coefficient the carriers' own sign, and leave the Fermi level within 0.5 eV of the gap.", "Doping only moves the Fermi level in the static crystal's bands, which is crude at 10²¹ per cm³. Phonon drag and polarons are left out, and whether the crystal can be so doped or so heated isn't calculated."], "caution": "Some of these results are doubtful; see the notes after them.", "values": {"net_doping_per_cm3": [1e+18, 1e+19, 1e+20, 1e+21], "seebeck_coefficient_microvolt_per_K": {"300 K": [-40, 157, 99, 28], "600 K": [-52, 44, 162, 55], "900 K": [-50, -3, 181, 79]}, "seebeck_coefficient_with_scattering_by_density_of_states_microvolt_per_K": {"300 K": [-108, -160, 41, -8], "600 K": [-76, -108, -78, 3], "900 K": [-65, -81, -123, 9]}, "seebeck_coefficient_by_axis_microvolt_per_K": {"best conducting": {"300 K": [-26, 156, 93, 28], "600 K": [-42, 56, 158, 54], "900 K": [-41, 9, 180, 77]}, "second": {"300 K": [-51, 152, 102, 31], "600 K": [-57, 34, 166, 61], "900 K": [-53, -9, 183, 87]}, "third": {"300 K": [-46, 163, 103, 26], "600 K": [-58, 40, 165, 50], "900 K": [-57, -11, 180, 74]}}, "conductivity_over_relaxation_time_1e18_per_ohm_m_s": {"300 K": [0.51, 0.66, 4.7, 41], "600 K": [1.5, 1.4, 4.7, 40], "900 K": [2.8, 2.6, 4.9, 37]}, "conductivity_over_relaxation_time_by_axis_1e18_per_ohm_m_s": {"best conducting": {"300 K": [0.61, 0.85, 5.5, 47], "600 K": [1.7, 1.6, 5.5, 45], "900 K": [3.0, 2.8, 5.6, 42]}, "second": {"300 K": [0.49, 0.57, 4.3, 40], "600 K": [1.5, 1.3, 4.3, 39], "900 K": [2.8, 2.5, 4.6, 37]}, "third": {"300 K": [0.44, 0.56, 4.2, 37], "600 K": [1.4, 1.2, 4.3, 35], "900 K": [2.7, 2.4, 4.5, 33]}}, "undoped_seebeck_coefficient_microvolt_per_K": {"300 K": -68, "600 K": -60, "900 K": -54}, "undoped_seebeck_coefficient_with_scattering_by_density_of_states_microvolt_per_K": {"300 K": -92, "600 K": -72, "900 K": -63}, "undoped_seebeck_coefficient_by_axis_microvolt_per_K": {"best conducting": {"300 K": -57, "600 K": -51, "900 K": -45}, "second": {"300 K": -75, "600 K": -65, "900 K": -57}, "third": {"300 K": -76, "600 K": -67, "900 K": -61}}, "undoped_conductivity_over_relaxation_time_1e18_per_ohm_m_s": {"300 K": 0.58, "600 K": 1.6, "900 K": 2.9}, "undoped_conductivity_over_relaxation_time_by_axis_1e18_per_ohm_m_s": {"best conducting": {"300 K": 0.68, "600 K": 1.8, "900 K": 3.1}, "second": {"300 K": 0.57, "600 K": 1.6, "900 K": 2.8}, "third": {"300 K": 0.5, "600 K": 1.5, "900 K": 2.7}}, "undoped_carriers_of_each_sign_per_cm3": {"300 K": 1.3e+18, "600 K": 4.5e+18, "900 K": 9.6e+18}, "fermi_level_below_the_valence_band_top_eV": {"300 K": [-0.04, 0.0, 0.11, 0.42], "600 K": [-0.1, -0.06, 0.08, 0.4], "900 K": [-0.16, -0.12, 0.04, 0.38]}, "conductivity_mass_in_electron_masses": {"300 K": [0.52, 0.54, 0.6, 0.69], "600 K": [0.59, 0.59, 0.61, 0.71], "900 K": [0.62, 0.62, 0.64, 0.76]}, "seebeck_mass_in_electron_masses": {"300 K": [0.65, 0.68, 0.77, 0.94], "600 K": [0.76, 0.77, 0.81, 0.93], "900 K": [0.82, 0.82, 0.84, 0.92]}, "highest_power_factor_over_relaxation_time_1e10_W_per_m_K2_s": {"300 K": 4.6, "600 K": 15, "900 K": 27}, "doping_at_that_power_factor_per_cm3": {"300 K": 9e+19, "600 K": 3e+20, "900 K": 4e+20}, "seebeck_coefficient_at_that_power_factor_microvolt_per_K": {"300 K": 106, "600 K": 105, "900 K": 120}, "gap_of_these_bands_eV": 0.01}, "structure": {"cell": {"a": 7.675, "b": 13.309, "c": 7.677, "beta": 109.43}, "sites": [["Hg", "4a", 0, 0.0819, 0], ["Hg", "4a", 0.0135, 0.2422, 0.5057], ["Hg", "4a", 0.0156, 0.4063, 0.0232], ["Te", "4a", 0.3869, 0.0848, 0.1356], ["Se", "4a", 0.3833, 0.2556, 0.6355], ["Se", "4a", 0.3836, 0.4178, 0.1322]], "relaxed_in": "r²SCAN+rVV10", "starting_structure": "a calculated one from the Alexandria database"}, "ground_state": {"method": "r²SCAN+rVV10", "program": "dft", "energy_above_hull_meV_per_atom": 21, "magnetic_order": "none"}, "notes_on_the_results": {"notes": ["The bands are r²SCAN's, corrected by a fit to HSE06's own levels at 50 k-points. Near the edges the fit misses a point that is left out of it by about 16 meV, on average.", "The bands have next to no gap or overlap, against next to no gap or overlap in r²SCAN with spin–orbit coupling. A narrow gap or an overlap can change much with the method, and these results with it. HSE06 was made self-consistent on a thin k-mesh, which can widen a narrow gap by about 0.05 eV.", "Within 0.3 eV of their top, the valence bands have maxima at a point near k = (0, 0.1, 0) (2 valleys, in one spin–orbit branch) and at a point near k = (0, 0.1, 0) (2 valleys, in one spin–orbit branch, 0.02 eV lower). Here k is in the reciprocal axes of the conventional cell. Valleys with a barrier of under 15 meV between them count as one. Where the coupling parts the spins, a valley that is named for a point may lie beside it.", "If the real crystal has a gap, even HSE06 may leave it too narrow or closed, since the structure was relaxed without one, which can move the bonds that set it.", "The undoped crystal's own electrons and holes change the coefficient by 10 μV/K or more up to 10¹⁹ per cm³ at 300 K, up to 10²⁰ at 600 K and up to 10²⁰ at 900 K, and the second set's often at heavier doping and lower temperature too. Those values, of which some even have their sign reversed, hang on the gap, and on giving electrons and holes the same relaxation time.", "The remaining notes are on the crystal's structure and ground state.", "The ground state's bands, in r²SCAN+rVV10, touch or overlap only slightly, and that functional can close a real gap."]}, "run_times": {"this_property": ["r²SCAN single point (12 atoms, 3×3×3 k-mesh): 11 s on 4 vCPUs (Intel Xeon 6975P-C).", "r²SCAN single point (12 atoms, 294 k-points): 34 s on 16 vCPUs (AMD EPYC).", "r²SCAN single point with band energies, 3 runs (12 atoms, 5×5×5 k-mesh): from 15 s (bands at 6 k-points) to 49 s (bands at 186 k-points) on 16 vCPUs (AMD EPYC), summing to 79 s.", "r²SCAN+SOC single point with band energies, 10 runs (12 atoms, 160 k-points): from 73 s (bands at 12 k-points) to 2.1 min (bands at 62 k-points) on 16 vCPUs (AMD EPYC), summing to 16 min.", "Gaussian-process model of a hybrid's correction to the bands, 4 runs: 1 to 3 s each on 4 vCPUs (AMD EPYC), summing to 7 s.", "HSE06+SOC single point with band energies, 7 runs (12 atoms, 18 k-points, bands at 6 k-points, light settings): 2.0 to 8.6 min each on 32 vCPUs, summing to 24 min.", "BoltzTraP2, band interpolation and Boltzmann transport (12 atoms, 10 bands, 350 irreducible k-points): 15 s on 4 vCPUs (AMD EPYC).", "BoltzTraP2, band interpolation and search for valleys (12 atoms, 10 bands, 350 irreducible k-points): 11 s on 4 vCPUs (AMD EPYC).", "Together these used 18 vCPU-hours."]}}